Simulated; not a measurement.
{"formula": "Na3NpSb2Se6", "space_group": "C2/m", "property": "relaxed structure and formation energy", "method": {"name": "r²SCAN+rVV10", "program": "dft", "known_error": "On compounds of Pa to Cm in our tests, with or without rVV10, it missed over 50 measured formation enthalpies by 0.07 to 0.08 eV per atom and 147 volumes by 2.2% on average."}, "notes": ["A learned potential took the relaxation's first steps, and DFT finished it. No distortion of lower symmetry was looked for, except any that an order of spins or orbitals brings, so the crystal may be unstable against one.", "The values with spin–orbit coupling rest on a further run, with no atom moved and the spins started along c. All the others leave it out. With Pa to Cm we haven't tested the coupling's effect on the formation energy against measurement, and it can differ much between functionals and between programs.", "The hull is built from a list of measured and predicted phases of these elements, in the same method. Most of those were relaxed by a learned potential and then loosely by DFT, which in a few left the potential's cell as it was.", "In our tests the cohesive energies of Th to Cm missed by up to 1 eV per atom.", "A label such as Na1 counts that element's sites, in the structure's order.", "The formation energy is relative to bcc Na, α-Np, rhombohedral Sb and trigonal Se.", "Our list of phases has no other structure of this formula, so none was compared.", "A partly filled 5f shell has several states in r²SCAN, and a calculation can end in one that is up to 0.1 eV per atom above the lowest, with another gap and another ranking of the magnetic orders.", "The moments on neptunium are the spins alone, without the orbital moment, which opposes the spin and is usually as large or larger. The real moments on neptunium, and their order, may be quite different, or they may vanish.", "Neptunium has no stable isotope, so this crystal is radioactive.", "With spin–orbit coupling a gap in r²SCAN+rVV10 is usually too narrow, so it needn't be nearer the real one than the gap without.", "r²SCAN+rVV10 can choose the wrong magnetic order, or give one to a crystal that really has none."], "caution": "Some of these results are doubtful; see the notes after them.", "structure": {"cell": {"a": 7.189, "b": 12.453, "c": 7.322, "beta": 109.08}, "sites": [["Na", "2a", 0, 0, 0], ["Na", "4g", 0, 0.3313, 0], ["Np", "2d", 0, 0.5, 0.5], ["Sb", "4h", 0, 0.1667, 0.5], ["Se", "4i", 0.2412, 0, 0.7388], ["Se", "8j", 0.2479, 0.3306, 0.7368]], "relaxed_in": "r²SCAN+rVV10", "before_relaxation": {"source": "a calculated one from the Alexandria database", "space_group": "C2/m", "cell": {"a": 7.268, "b": 12.59, "c": 7.426, "beta": 108.97}, "sites": [["Na", "2a", 0, 0, 0], ["Na", "4g", 0, 0.3297, 0], ["Np", "2d", 0, 0.5, 0.5], ["Sb", "4h", 0, 0.1663, 0.5], ["Se", "4i", 0.2429, 0, 0.7333], ["Se", "8j", 0.2443, 0.3326, 0.7317]]}}, "values": {"formation_energy_eV_per_atom": -1.063, "energy_above_hull_meV_per_atom": 16, "cohesive_energy_eV_per_atom": 3.57, "band_gap_eV": 1.2, "gap_is_direct": false, "least_direct_gap_eV": 1.24, "density_g_per_cm3": 5.49, "volume_Å3_per_atom": 25.81, "magnetic_order": "antiferromagnetic", "kind_of_order_is_decided_in_this_method": false, "net_moment_μB_per_formula_unit": 0.0, "formation_energy_with_spin_orbit_eV_per_atom": -1.041, "band_gap_with_spin_orbit_eV": 0.94, "dimensions_of_bonding": 3, "is_polar": false, "nearest_neighbours_Å": {"Sb–Se": 2.89, "Np–Se": 2.93, "Na–Se": 2.96}, "neighbours": {"Na1": "6 Se (2 at 2.97 and 4 at 3.03 Å) [NaSe₆ octahedron, angles 87 to 93°]", "Na2": "6 Se (2 at 2.96, 2 at 3.02 and 2 at 3.03 Å) [NaSe₆ octahedron, angles 87 to 94°]", "Np": "6 Se (4 at 2.93 and 2 at 2.94 Å) [NpSe₆ octahedron]", "Sb": "6 Se (4 at 2.89 and 2 at 2.90 Å) [SbSe₆ octahedron]", "Se1": "2 Sb at 2.90 Å, 1 Np at 2.94 Å and 3 Na (1 at 2.97 and 2 at 3.03 Å)", "Se2": "2 Sb at 2.89 Å, 1 Np at 2.93 Å and 3 Na (1 at 2.96, 1 at 3.02 and 1 at 3.03 Å)"}, "lowest_mixture_of_other_formulas": [{"formula": "NaSbSe2", "space_group": "C2/c", "share_of_atoms": 0.667, "formation_energy_eV_per_atom": -0.751, "structure_is_by_analogy": true}, {"formula": "NaNpSe2", "space_group": "R-3m", "share_of_atoms": 0.333, "formation_energy_eV_per_atom": -1.734, "structure_is_from": "OQMD"}], "energy_above_that_mixture_meV_per_atom": 16}, "notes_on_the_results": {"notes": ["Through its 6 Se, each Na shares edges with 6 Na, 2 Np and 4 Sb, and corners with 2 Np and 4 Sb. Through its 6 Se, Np shares edges with 6 Na and 6 Sb, and corners with 6 Na. Through its 6 Se, Sb shares edges with 6 Na, 3 Np and 3 Sb, and corners with 6 Na.", "Its gap is called direct or indirect in the zone of the magnetic cell, which is twice as large as the crystal's primitive cell and folds its bands. r²SCAN puts the filled 5f levels of neptunium too high and the empty ones too low, so the real gap may be much wider than r²SCAN's.", "Its band edges weren't searched for again with spin–orbit coupling, so its gap with that may be too wide.", "Its orders lie further apart than couplings of spins could put them, mostly by their fillings of the 5f orbitals, so the order is in doubt."]}, "run_times": {"relaxation_and_ground_state": ["The learned potential PET-OMat, first guess at the structure, which DFT may not use (12 atoms): 7 s on 4 vCPUs (AMD EPYC).", "r²SCAN+rVV10 single point, 5 runs (12 atoms, spin-polarised): from 84 s (3×3×3 k-mesh, light settings) to 2.1 min (40 k-points) on 4 vCPUs (Intel Xeon), summing to 8.3 min.", "r²SCAN+rVV10 single point, 7 runs (spin-polarised): from 30 s (24 atoms, 12 k-points, light settings) to 23 min (24 atoms, 72 k-points) on 16 vCPUs (Intel Xeon), summing to 33 min.", "r²SCAN+rVV10 relaxation (12 atoms, 40 k-points, spin-polarised, 7 steps): 3.0 min on 16 vCPUs (Intel Xeon).", "r²SCAN+rVV10 single point with band energies, 4 runs (24 atoms, spin-polarised): from 6.7 min (12 k-points, bands at 14 k-points) to 28 min (72 k-points, bands at 95 k-points) on 16 vCPUs (Intel Xeon), summing to 71 min.", "r²SCAN+rVV10+SOC single point with band energies (24 atoms, 12 k-points, bands at 14 k-points): 14 min on 16 vCPUs (Intel Xeon).", "Together these used 33 vCPU-hours."]}}